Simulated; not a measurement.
{"formula": "Mn2ZrF8·6H2O", "space_group": "C2/c", "property": "one free layer's structure and bands, and the energy to peel it off the crystal", "method": {"name": "r²SCAN+U+rVV10 (U = 1.7 eV on Mn), with HSE06 for the gap that is marked so", "program": "dft", "known_error": "Layers with moments or a Hubbard U are all but untested against measurement, and in our tests of r²SCAN+rVV10 on others its exfoliation energies lay within the wide scatter of measurements for three crystals and 35% under the one measurement for a fourth, the gaps of 11 monolayers were on average a fifth narrower than tunnelling spectra give on a substrate (which itself narrows them), and the ionisation energies of three dichalcogenides were within 0.15 eV of the usual values on a substrate, so that with the narrow gaps their affinities came out 0.4 to 0.6 eV too large, while wide-gap BN's ionisation energy was 1.5 eV too small. Those tests were all without HSE06."}, "notes": ["Energies are for each Å² that the layer has in the crystal.", "The layers touch through hydrogen atoms and may be held by hydrogen bonds, which hold none of the crystals in our tests.", "Here k is in the reciprocal vectors of the layer's cell.", "The layer's gap and levels depend on the Hubbard U, and on the program: in our tests on three such layers, two programs' gaps differed by 0.03 to 0.5 eV.", "The layer's values leave out spin–orbit coupling.", "The free layer keeps the order of spins that it has within the crystal, and no other was tried.", "The shortest contact between the crystal's layers is H–F.", "The layer was relaxed with about 14 Å of vacuum between its images, keeping its symmetry, and wasn't tested for distortions or unstable vibrations. Its cell is converged to about 0.3% by its stress, with any steps made between relaxations in fixed cells.", "The space group and the ground state are the bulk crystal's, as are the sizes of the errors in the later notes, though their warnings about the method hold for the layer too.", "The remaining notes are on the crystal's structure and ground state.", "In our tests on five chlorides and bromides, the gap in r²SCAN with a U was up to 1.5 eV too narrow. We have tested no fluoride, whose gap may be several eV too narrow.", "r²SCAN+U+rVV10 can choose the wrong magnetic order, or give one to a crystal that really has none."], "caution": "Some of these results are doubtful; see the notes after them.", "structure": {"free_layer": {"layer_group_in_its_standard_setting": "c211", "cell": {"a": 6.821, "b": 6.821, "gamma": 110.14}, "columns": ["element", "x", "y", "height_Å", "moment_within_its_sphere_μB"], "atoms": [["Mn", 0.4238, 0.0176, -0.555, 4.28], ["Mn", 0.0176, 0.4238, 0.555, -4.28], ["Zr", 0.8778, 0.8778, 0.0, 0.0], ["O", 0.4264, 0.8209, -2.34, 0.01], ["O", 0.5415, 0.3027, -1.902, 0.01], ["O", 0.1526, 0.4409, -1.383, -0.01], ["O", 0.4409, 0.1526, 1.383, 0.01], ["O", 0.3027, 0.5415, 1.902, -0.01], ["O", 0.8209, 0.4264, 2.34, -0.01], ["H", 0.3973, 0.8578, -3.225, 0.0], ["H", 0.6483, 0.2849, -2.469, 0.0], ["H", 0.5711, 0.8114, -2.316, 0.0], ["H", 0.2627, 0.5628, -1.734, 0.0], ["H", 0.1828, 0.3145, -1.591, 0.0], ["H", 0.6243, 0.4142, -1.291, 0.0], ["H", 0.4142, 0.6243, 1.291, 0.0], ["H", 0.3145, 0.1828, 1.591, 0.0], ["H", 0.5628, 0.2627, 1.734, 0.0], ["H", 0.8114, 0.5711, 2.316, 0.0], ["H", 0.2849, 0.6483, 2.469, 0.0], ["H", 0.8578, 0.3973, 3.225, 0.0], ["F", 0.7818, 0.8108, -1.957, 0.0], ["F", 0.1386, 0.0533, -1.201, 0.02], ["F", 0.78, 0.1372, -0.383, 0.0], ["F", 0.7811, 0.5457, -0.135, -0.02], ["F", 0.5457, 0.7811, 0.135, 0.02], ["F", 0.1372, 0.78, 0.383, 0.0], ["F", 0.0533, 0.1387, 1.201, -0.02], ["F", 0.8108, 0.7818, 1.957, 0.0]], "relaxed_in": "r²SCAN+U+rVV10 (U = 1.7 eV on Mn)"}, "bulk_crystal": {"cell": {"a": 11.174, "b": 8.061, "c": 12.487, "beta": 111.44}, "sites": [["Mn", "8f", 0.1784, 0.1101, 0.2131], ["Zr", "4e", 0, 0.7652, 0.25], ["O", "8f", 0.0384, 0.2996, 0.1075], ["O", "8f", 0.1868, 0.2231, 0.3678], ["O", "8f", 0.2001, 0.0222, 0.0572], ["H", "8f", 0.0495, 0.3104, 0.0332], ["H", "8f", 0.0624, 0.4075, 0.1463], ["H", "8f", 0.1073, 0.2397, 0.3829], ["H", "8f", 0.1297, 0.0267, 0.982], ["H", "8f", 0.2256, 0.4202, 0.9503], ["H", "8f", 0.2365, 0.325, 0.396], ["F", "8f", 0.0042, 0.0285, 0.8565], ["F", "8f", 0.0883, 0.3202, 0.9189], ["F", "8f", 0.1155, 0.4316, 0.7299], ["F", "8f", 0.1906, 0.1447, 0.7892]], "relaxed_in": "r²SCAN+U+rVV10 (U = 1.7 eV on Mn)", "starting_structure": "a calculated one from the Materials Project"}}, "values": {"exfoliation_energy_meV_per_Å2": 43.9, "exfoliation_energy_meV_per_atom": 68, "exfoliation_energy_without_relaxing_the_layer_meV_per_Å2": 55.3, "layer_band_gap_eV": 4.51, "layer_gap_is_direct": null, "layer_least_direct_gap_eV": 4.52, "layer_least_direct_gap_at": "Γ", "layer_band_gap_hse06_eV": 5.29, "layer_ionisation_energy_eV": 5.39, "layer_electron_affinity_eV": 0.88, "layer_magnetic_order": "antiferromagnetic", "layer_thickness_between_outermost_nuclei_Å": 6.45, "layer_strain_when_freed_percent": {"least": -3.1, "greatest": 0.1}, "layer_spacing_in_the_crystal_Å": 5.81, "shortest_contact_between_layers_Å": 1.64}, "ground_state": {"method": "r²SCAN+U+rVV10", "program": "dft", "energy_above_hull_meV_per_atom": 0, "magnetic_order": "antiferromagnetic"}, "notes_on_the_results": {"notes": ["The layer changes its shape when it's freed, with atoms moving by up to 0.7 Å.", "The layer's gap comes out indirect, with its valence top at k = (0, 0.5) and its conduction bottom at Γ, but by under 0.1 eV, too little for the method to settle.", "In HSE06, by the DFT code, at the same positions and without spin–orbit coupling, the layer's gap is 5.29 eV. The crystal's gap in HSE06 is 5.52 eV.", "The lowest empty level lies so near the vacuum's that it may be a diffuse state, which spreads out from the layer's faces. Its depth, and so the gap and the affinity, can depend much on the functional."]}, "run_times": {"this_property": ["r²SCAN+U+rVV10 single point, 17 runs (spin-polarised): from 19 s (29 atoms, 16 k-points, cell with vacuum) to 2.5 min (58 atoms, 48 k-points) on 16 vCPUs, summing to 17 min.", "r²SCAN+U+rVV10 relaxation in a fixed cell, 10 runs (spin-polarised): from 35 s (29 atoms, 16 k-points, cell with vacuum, 6 steps) to 7.7 min (58 atoms, 48 k-points, 23 steps) on 16 vCPUs, summing to 20 min.", "r²SCAN+U+rVV10 single point with band energies, 2 runs (29 atoms, 16 k-points, spin-polarised, cell with vacuum): 53 s (bands at 42 k-points) and 68 s (bands at 58 k-points) on 16 vCPUs (AMD EPYC).", "HSE06 single point with band energies (29 atoms, 9 k-points, bands at 2 k-points, spin-polarised, cell with vacuum): 54 s on 32 vCPUs (AMD EPYC).", "HSE06 single point with band energies (58 atoms, 15 k-points, bands at 3 k-points, spin-polarised): 2.0 min on 16 vCPUs (AMD EPYC).", "Together these used 11 vCPU-hours."]}}